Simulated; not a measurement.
{"formula": "Ag8Se2S", "space_group": "Cm", "property": "effective masses", "method": {"name": "r²SCAN without spin–orbit coupling or phonons, as the bare bands' conductivity masses, averaged over each edge's carriers at 300 K", "program": "The DFT code and BoltzTraP2 26.3.1"}, "notes": ["A carrier's mass is the harmonic mean over directions.", "The distance to the next band is the least at one k-point, among the states within 0.1 eV of the edge.", "Coordinates of k are in the reciprocal axes of the conventional cell.", "The remaining notes are on the crystal's structure and ground state.", "r²SCAN puts Cu's and Ag's filled d levels too high, so such a compound's gap is typically 0.6 to 1.1 eV too narrow, and can close."], "caution": "Some of these results are doubtful; see the notes after them.", "structure": {"cell": {"a": 6.673, "b": 13.489, "c": 5.463, "beta": 118.77}, "sites": [["Ag", "2a", 0, 0, 0], ["Ag", "2a", 0.1981, 0, 0.5799], ["Ag", "4b", 0.0094, 0.328, 0.8494], ["Ag", "4b", 0.0265, 0.1879, 0.2703], ["Ag", "4b", 0.4213, 0.1029, 0.3026], ["Se", "4b", 0.3682, 0.3421, 0.6406], ["S", "2a", 0.5981, 0, 0.0327]], "relaxed_in": "r²SCAN", "starting_structure": "a calculated one from the Alexandria database"}, "values": {"electron_mass_mₑ": 0.49, "electron_masses_by_direction_mₑ": {"at 9° from c": 0.34, "along b": 0.53, "at 9° from the normal to the bc plane": 0.83}, "electron_density_of_states_mass_mₑ": 1.5, "effective_density_of_conduction_states_at_300_K_per_cm3": 4.4e+19, "conduction_bottom_at": "near k = (0.36, 0, −0.23)", "distance_to_the_next_conduction_band_eV": 0.63, "hole_mass_mₑ": 0.68, "hole_masses_by_direction_mₑ": {"at 8° from a": 0.26, "at 8° from the normal to the ab plane": 2.9, "along b": 7.0}, "hole_density_of_states_mass_mₑ": 3.5, "effective_density_of_valence_states_at_300_K_per_cm3": 1.6e+20, "valence_top_at": "zone-boundary point k = (0.5, 0.5, 0)", "distance_to_the_next_valence_band_eV": 0.56}, "ground_state": {"method": "r²SCAN", "program": "dft", "energy_above_hull_meV_per_atom": 83, "magnetic_order": "none"}, "notes_on_the_results": {"notes": ["The gap of these bands, 0.25 eV, is well under HSE06's with spin–orbit coupling, 0.45, so a light band's mass is probably too light."], "on_the_method": {"known_error": "These bands' gap is far from HSE06's, which our tests don't cover, and a light band's mass can then be off by a factor of two or more."}}, "run_times": {"this_property": ["r²SCAN single point with band energies, 5 runs (11 atoms, 120 k-points): from 14 s (bands at 263 k-points) to 49 s (bands at 292 k-points) on 16 vCPUs, summing to 2.2 min.", "r²SCAN single point with band energies (11 atoms, 120 k-points, bands at 1 k-point): 28 s on 4 vCPUs (Intel Xeon).", "BoltzTraP2, band interpolation and Boltzmann transport (11 atoms, 3 bands, 593 irreducible k-points): 5 s on 4 vCPUs (Intel Xeon).", "Together these used 38 vCPU-minutes."]}}